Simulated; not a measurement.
{"formula": "Gd2USe5", "space_group": "Pnma", "property": "band gap", "method": {"name": "HSE06, without phonons or spin–orbit coupling", "program": "dft", "known_error": "We have no test on such magnets, and in our tests on four magnetic dioxides of actinides HSE06 missed the measured gap by 0.3 eV on average."}, "notes": ["HSE06 with spin–orbit coupling isn't set up here for magnets.", "Spin–orbit coupling, which is left out, splits a partly filled f shell, and may change this gap markedly.", "The remaining notes are on the crystal's structure and ground state.", "A partly filled 5f shell has several states in r²SCAN, and a calculation can end in one that is up to 0.1 eV per atom above the lowest, with another gap and another ranking of the magnetic orders.", "The ground state's moments on uranium are the spins alone, without the orbital moments that spin–orbit coupling brings. The real moments on uranium, and their order, may be quite different, or they may vanish.", "r²SCAN puts the filled 5f levels of uranium too high and the empty ones too low, so the real gap may be much wider than r²SCAN's.", "The ground state's band edges weren't searched for again with spin–orbit coupling, so its gap with that may be too wide. The ground state's two gaps alone don't show whether spin–orbit coupling has inverted the bands.", "r²SCAN can choose the wrong magnetic order, or give one to a crystal that really has none."], "caution": "The crystal's structure or ground state is in some doubt; see the notes after the results.", "structure": {"cell": {"a": 12.313, "b": 8.353, "c": 7.807}, "sites": [["Gd", "8d", 0.1797, 0.0028, 0.0144], ["U", "4c", 0.4891, 0.25, 0.0791], ["Se", "4c", -0.0003, 0.25, 0.0385], ["Se", "4c", 0.2163, 0.25, 0.2971], ["Se", "4c", 0.3169, 0.25, 0.8255], ["Se", "8d", 0.1002, 0.0453, 0.6613]], "relaxed_in": "r²SCAN", "starting_structure": "a calculated one from the Materials Project"}, "values": {"band_gap_eV": 1.56, "gap_type": "direct", "valence_top_at": "Γ", "conduction_bottom_at": "Γ", "least_direct_gap_eV": 1.56, "band_gap_with_spin_orbit_eV": null}, "ground_state": {"method": "r²SCAN", "program": "dft", "energy_above_hull_meV_per_atom": 8, "band_gap_eV": 0.35, "band_gap_with_spin_orbit_eV": 0.13, "magnetic_order": "antiferromagnetic", "kind_of_order_is_decided_in_this_method": false}, "notes_on_the_results": {"notes": ["The remaining notes are on the crystal's structure and ground state.", "The magnetic order is undecided, since the lowest states are too close to rank with confidence.", "The gap depends on the order: in r²SCAN and on the same k-points, another state, with a net moment of 2.0 μB per formula unit, has a gap that is 0.07 eV narrower."]}, "run_times": {"this_property": ["HSE06 single point with band energies, 2 runs (32 atoms, 8 k-points, bands at 4 k-points, spin-polarised): 30 to 71 min each on 32 vCPUs (AMD EPYC).", "PBEsol+U single point, 2 runs (32 atoms, 4 k-points, spin-polarised): 3.0 to 12 min each on 4 vCPUs (Intel Xeon).", "PBEsol+U search for the lowest filling of the orbitals (32 atoms, 4 k-points, spin-polarised, light settings): 11 min on 16 vCPUs (AMD EPYC).", "Together these used 58 vCPU-hours."]}}